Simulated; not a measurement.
{"formula": "NbO2F", "space_group": "Ima2", "property": "refractive index and optical absorption", "method": {"name": "r²SCAN by independent particles, moved to HSE06's gap, without excitons, local fields, phonons or spin–orbit coupling", "program": "dft", "known_error": "In our tests on 54 crystals with direct gaps over 1.2 eV, it missed the refractive index measured below the gap by 3% on average, while Abbe numbers were about a quarter too high, and absorption near the edge was often only half the measured."}, "notes": ["The onsets share the error of HSE06's gap. In our tests on 25 oxides of early transition metals to which it gave 2 to 4 eV, HSE06 missed the measured gap, mostly an edge of absorption, by 0.4 eV on average, and was usually too wide.", "The remaining notes are on the crystal's structure and ground state.", "The gap in r²SCAN is typically 20 to 30% too narrow, by our tests."], "structure": {"cell": {"a": 5.625, "b": 5.569, "c": 7.643}, "sites": [["Nb", "4b", 0.25, 0.218, 0], ["O", "4a", 0, 0, 0.0402], ["O", "4b", 0.25, 0.1971, 0.7618], ["F", "4a", 0, 0, 0.4856]], "relaxed_in": "r²SCAN", "starting_structure": "a calculated one from the Alexandria database"}, "values": {"refractive_index_at_long_wavelengths": 1.99, "electronic_permittivity": 3.96, "refractive_index_at_589_nm": 2.06, "refractive_index_at_589_nm_by_polarisation": {"along a": 2.05, "along b": 1.88, "along c": 2.23}, "birefringence_at_long_wavelengths": 0.315, "birefringence_at_589_nm": 0.355, "abbe_number": 19, "onset_of_direct_absorption_at_1_per_μm_eV": 4.08, "onset_above_band_gap_eV": 0.34, "onset_of_direct_absorption_at_10_per_μm_eV": 4.29, "direct_absorption_at_589_nm_per_μm": 0, "efficiency_of_an_ideal_solar_cell_0.5_μm_thick_by_direct_absorption_percent": 0.1}, "ground_state": {"method": "r²SCAN", "program": "dft", "energy_above_hull_meV_per_atom": 37, "magnetic_order": "none"}, "notes_on_the_results": {"notes": ["Every transition is moved up by 1.02 eV, which makes the least direct gap 3.74 eV, as in HSE06. That is also its band gap.", "The transition across r²SCAN's least direct gap, at Γ, is forbidden or nearly so: its Kane energy 2|p|²/m is under 0.01 eV. The first transition at that point whose mean Kane energy is 1 eV or more lies 0.56 eV higher.", "Direct absorption that is under 1 per μm, but can still matter in a thick piece, begins at the least direct gap of 3.74 eV.", "Some polarisation reaches 1 per μm at 3.96 eV, and at 4.34 eV all of them do, a spread of 0.38 eV. By axis, it is first reached at 3.96 eV along a, 4.12 eV along b and 4.34 eV along c.", "Up to 11 eV, the mean ε₂, smoothed, has peaks of 4.8 at 5.2 eV, 5.1 at 6.9 eV and 3.5 at 10.0 eV.", "The remaining notes are on the crystal's structure and ground state.", "The crystal lies 37 meV per atom above another structure of this formula, one from our own calculations in space group P3_121."]}, "run_times": {"this_property": ["HSE06 single point with band energies (8 atoms, 4×4×4 k-mesh, bands at 3 k-points): 14 s on 16 vCPUs (AMD EPYC).", "r²SCAN single point with independent-particle optics, 2 runs (8 atoms, 5×5×5 k-mesh): 6 s (1 k-point for the optics, 24 empty bands) and 74 s (36 empty bands) on 4 vCPUs (AMD EPYC).", "Together these used 9.1 vCPU-minutes."]}}